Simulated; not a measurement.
{"material": "amorphous Si₈₁La₁₄Al₅ oxynitride with 56% N", "nominal_atomic_percent": {"Al": 2.01, "La": 5.63, "N": 33.49, "O": 26.32, "Si": 32.55}, "how_its_cells_were_made": "The learned potential PET-MAD-S 1.6 cooled 6 melts of about 100 atoms (starting temperature 3900 to 4100 K) at 85 to 91 K/ps, with its pressure corrected to DFT's, to 45% of their starting temperature, and then to 300 K in a few ps. VASP, in r²SCAN+rVV10 without spin, then relaxed each glass's atoms and volume at 0 K. Springs kept the hot anions from pairing. So fast a quench leaves more disorder than a real glass has, and the composition may really crystallise or unmix.", "cell": "Number 5 of 6. One cell's values scatter about the glass's.", "atoms_in_the_cell": {"Al": 2, "La": 6, "N": 34, "O": 27, "Si": 33}, "structure": {"method": "A learned potential's quench, last relaxed in r²SCAN+rVV10 by our DFT code.", "cubic_cell_side_angstrom": 10.954, "positions_angstrom": {"Al": [[9.57, 7.95, 9.05], [0.59, 5.32, 8.41]], "La": [[6.81, 7.67, 3.78], [2.86, 9.07, 4.5], [3.45, 7.93, 9.24], [2.89, 6.34, 1.86], [0.7, 2.93, 2.83], [3.24, 3.51, 8.03]], "N": [[6.18, 6.84, 10.21], [9.77, 8.12, 10.86], [8.89, 8.09, 2.57], [8.98, 10.93, 4.41], [4.78, 10.78, 7.81], [0.69, 5.29, 6.53], [4.64, 2.06, 3.55], [0.49, 10.29, 5.96], [6.82, 0.94, 6.18], [6.24, 6.41, 1.72], [3.45, 4.03, 10.38], [3.63, 1.19, 9.48], [9.69, 1.55, 2.07], [1.82, 2.13, 0.69], [4.31, 8.3, 0.63], [2.17, 9.77, 8.3], [6.39, 6.28, 5.7], [1.95, 7.89, 6.37], [10.23, 6.12, 9.38], [4.62, 1.76, 0.85], [4.26, 7.23, 4.11], [6.28, 3.94, 10.82], [2.1, 1.4, 7.33], [7.43, 5.57, 8.29], [7.39, 3.65, 6.24], [10.0, 3.94, 4.56], [7.92, 8.19, 8.27], [7.85, 1.6, 10.81], [0.85, 3.67, 9.34], [8.88, 3.51, 9.28], [2.25, 1.24, 4.62], [6.19, 2.24, 8.59], [6.85, 0.57, 2.21], [8.77, 10.43, 0.57]], "O": [[10.69, 6.5, 4.23], [4.65, 2.39, 6.25], [6.0, 10.8, 10.29], [2.63, 4.15, 3.47], [4.54, 10.85, 5.23], [3.54, 5.54, 6.2], [10.72, 8.54, 7.95], [10.45, 1.41, 10.23], [7.0, 8.92, 0.93], [6.64, 9.31, 6.08], [4.55, 4.25, 1.85], [8.34, 5.47, 0.02], [1.15, 4.65, 1.0], [0.26, 6.91, 1.79], [9.02, 5.81, 6.18], [1.59, 7.13, 10.65], [0.11, 8.95, 3.74], [9.37, 1.93, 6.21], [2.28, 5.91, 8.3], [5.22, 7.51, 7.9], [9.13, 8.57, 5.59], [8.77, 10.49, 7.15], [7.9, 2.3, 4.0], [5.04, 4.54, 4.4], [4.38, 10.49, 2.45], [2.4, 8.71, 2.32], [2.78, 10.55, 0.42]], "Si": [[10.39, 2.82, 9.52], [10.37, 5.36, 5.37], [9.38, 1.05, 0.5], [3.49, 9.52, 1.43], [3.0, 0.22, 8.19], [5.71, 10.62, 6.4], [4.18, 3.72, 3.35], [0.05, 7.0, 0.12], [2.11, 6.26, 6.64], [6.31, 2.43, 6.8], [3.94, 1.45, 4.96], [4.72, 3.46, 0.42], [4.79, 5.98, 5.14], [5.3, 0.78, 9.14], [8.74, 5.24, 9.4], [1.06, 9.09, 7.23], [8.39, 1.05, 3.07], [10.13, 9.71, 4.86], [8.71, 3.1, 5.18], [7.49, 5.35, 6.56], [6.74, 5.55, 0.34], [8.73, 8.81, 1.05], [10.4, 7.57, 3.06], [5.87, 7.73, 0.67], [1.85, 3.64, 10.9], [1.41, 0.77, 5.98], [3.09, 1.18, 0.18], [8.13, 9.02, 6.84], [7.29, 2.84, 9.87], [5.19, 1.01, 2.31], [8.48, 0.61, 5.97], [6.6, 7.1, 8.59], [7.17, 0.12, 0.49]]}}, "density": {"method": "The volume that VASP's r²SCAN+rVV10 gave after the learned potential's quench.", "known_error": "It was 4% from the measured density (root mean square) in 45 oxide glasses and dense films.", "g_per_cm3": 3.44}, "thermal_conductivity": {"method": "Calculated by the harmonic theory of Allen and Feldman, in r²SCAN+rVV10 without spin, by our plane-wave PAW DFT code. That relaxed the cell's atoms again at its volume, to 0.003 eV/Å, and found its force constants by perturbation theory, at 500 eV and Γ. They were interpolated to 4×4×4 wavevectors, with the long-ranged forces of the Born charges. A mode's diffusivity sums its couplings to the others by the heat flux, and we gave that sum's delta function a Gaussian's standard deviation of 1.6 meV, which is four spacings of the lower half of the modes. The modes have Bose–Einstein statistics, and the structure is frozen at every temperature. Anharmonicity, the long free paths of sound waves, any electrons' heat and a film's interfaces are left out.", "known_error": "It usually reads low, and it failed its check on films. For about 55 bulk oxide glasses at room temperature, it gave a median 0.8 of the measured value, and 0.65 to 1.1 for eight in ten. About a quarter of those were measured as diffusivities, which we multiplied by our own heat capacities. For 19 oxide and nitride films the median was 0.8 too, but that range was 0.5 to 1.6, and it predicted the changes between one laboratory's films no better than assuming none. In–Zn and In–Ga–Zn oxides read 0.45 to 0.75, and no oxide of Hf or Zr could be checked. Other temperatures are nearly unchecked, and the cold values can be much lower still, as Si₃N₄'s was at 100 K.", "at_300_k_w_per_m_k": 0.91, "along_x_y_and_z_at_300_k_w_per_m_k": [0.868, 0.963, 0.898], "by_temperature_w_per_m_k": {"100 K": 0.383, "150 K": 0.577, "200 K": 0.722, "250 K": 0.829, "300 K": 0.91, "400 K": 1.02, "500 K": 1.09, "600 K": 1.13}}, "dielectric_response": {"method": "Perturbation theory in r²SCAN+rVV10 by our DFT code, on a shifted 2×2×2 mesh, with the ions' part from the harmonic modes at Γ. One soft mode can dominate that part in a cell.", "known_error": "These weren't themselves checked against measurements. In 356 oxide cells both constants were a median 2% above those of a method in VASP, whose static constant erred by about 25% against measured oxides. That one was 1.6 to 1.8 times too high for five of nine films with much La or Zr, and only 0.4 to 0.6 of the four highest measured constants, those of Nb₂O₅, SrTa₂O₆, LaLuO₃ and a bismuth borate.", "electronic_dielectric_constant": 3.57, "static_dielectric_constant": 9.84, "mean_born_charges_e": {"Al": 2.6, "La": 4.0, "N": -2.36, "O": -1.99, "Si": 3.18}}, "run_times": ["r²SCAN+rVV10 relaxation, perturbation theory with a field and Allen–Feldman sums in our DFT code (102 atoms): 451 s on 16 vCPUs (AMD EPYC)."]}